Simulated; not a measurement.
{"material": "amorphous SiO₂/largely crystalline HfO₂ with an oxide layer of 75% P and 25% Nd", "family": "dipole layers between amorphous silica and largely crystalline hafnia", "design": {"dopant": "P", "codopant": "Nd", "share": 25}, "added_cations_1e14_per_cm2": {"Nd": 1.81, "P": 5.44}, "method": "Learned potentials made this structure. NEP89 quenched the two films, and PET-MAD relaxed them, and then, with every mass set to 25 u, melted the middle of the stack at 5000 K, held it at 3200 K for 4.5 ps, cooled it to 1400 K in 9 ps and then to 100 K, and relaxed it. r²SCAN in our DFT code at 500 eV (PAW, Γ point, dipole correction) then relaxed it for up to 12 steps, towards 0.12 eV/Å. Atoms tagged 0 stayed where the potentials put them, and those tagged 2 moved as one body. The undoped stacks' and crystalline oxides' values were calculated beforehand in our DFT code, with the same PAW files. A threshold shift is the vacuum step of a blank, which is the same stack with a layer of HfO₂, less this stack's. The learned potential is poor for open 4f shells, so it melted La in place of Nd, and only the DFT relaxation tells the two apart. There Nd is trivalent, with its 4f electrons held in the core, so their levels are left out of the gap. In trials with P alone, no chain of bonds joined the silica to the hafnia in 3 of 16 cells. The shift of such a cell is that of two separate faces with the oxide between them, and not of a bonded gate stack.", "check_against_measurements": "This method missed its check: for six elements, differences between mean shifts were 0.32 V off, where 0.25 was allowed and predicting no change gives 0.44. That supports a large change's direction, and not its size. The other quantities are unchecked. No measured shift was compared for Nd. No measured shift was compared for P.", "limits": "There is no silicon channel, gate metal or fixed charge, and the layer was put at the interface by hand. The potentials have no explicit long-range electrostatics. PET-MAD's energies favour large dipoles more than r²SCAN's do, so it probably exaggerates differences between layers. The slab's free faces can set its gap. The melt's height is fixed by an assumed volume for each oxide, which the added thickness mostly repeats.", "note": "This is one small glass. Its step scatters from glass to glass by 0.6 to 1.2 V, depending on the layer, so only the mean of many is a prediction. A state's shares are as our DFT code divides it among the atoms, and another division would give other shares.", "caution": "Some of these results are doubtful; see the notes after them.", "zero_of_the_shifts": "The blank only adds HfO₂ to HfO₂, which should shift nothing, yet its vacuum step lies 0.26 ± 0.05 V from that of the stack with no layer, for an unknown cause. So the zero of these shifts is unsure by about that much, and those from the blank were mostly more negative than the measured ones.", "threshold_shift_of_all_cells_V": {"mean": -0.706, "standard_error": 0.099, "cells": 126, "mean_from_the_stack_with_no_layer": -0.432}, "r2SCAN": {"vacuum_step_hafnia_less_silica_eV": -3.097, "slab_gap_eV": 2.732, "highest_filled_state_shares": {"O": 0.95, "Si": 0.03, "Hf": 0.0, "P": 0.0, "Nd": 0.02}, "lowest_empty_state_shares": {"O": 0.43, "Si": 0.0, "Hf": 0.56, "P": 0.0, "Nd": 0.0}, "threshold_shift_V": 2.07, "largest_force_left_eV_per_angstrom": 0.108, "dopants": {"Nd": {"effective_coordination_number": 3.45, "oxygen_bond_angstrom": 2.242, "share_of_its_oxygens_on_Si": 0.25, "share_of_its_oxygens_on_Hf": 0.38}, "P": {"effective_coordination_number": 3.88, "oxygen_bond_angstrom": 1.535, "share_of_its_oxygens_on_Si": 0.0, "share_of_its_oxygens_on_Hf": 0.77}}, "Si_O_Si_bridges": 46, "oxygens_on_one_Si": 4, "O_O_bonds": 0}, "structure_from_the_learned_potentials": {"cell_angstrom": [10.5, 10.5, 30.0], "elements": "O Si O Si O O O O O O Si O Si O O O O Si O Si O O O Si O O Si O O O O Si Si Si O O Si O Si O O O O O O O Si Si Si O Si O Si Si O Si O O O O Si O Si Si O O O O O O Si O O Hf O O O O O O O Hf O O Hf O O Hf Hf Hf Hf O O O O O Hf O O O O O Hf O Hf Hf Hf O Hf O Hf Hf O O O Hf O Hf Hf O O O O Hf O O O O O O Hf O O Hf O O Hf O O Hf Hf O O O O O P O O O P O P O O O O O P P O P O O Nd O O O O Nd", "tags": "10001100010110110101101110011001111100011100111000100111100001000000010011211212221112221112221121211221212112211211211221221222211222112112221111111111111111111111111111", "positions_angstrom": [[0.809, 2.808, 10.519], [8.499, 0.38, 6.388], [6.005, 5.307, 7.98], [9.253, 5.872, 6.923], [7.964, 2.394, 11.796], [6.996, 3.849, 9.851], [2.183, 1.842, 8.169], [8.112, 10.235, 7.831], [0.698, 2.908, 6.248], [6.152, 9.19, 9.547], [9.8, 2.844, 7.096], [9.646, 8.941, 9.672], [0.966, 1.788, 9.279], [5.594, 0.103, 7.362], [3.043, 2.665, 11.761], [9.315, 0.423, 11.267], [1.512, 9.627, 7.837], [5.882, 9.152, 11.201], [10.091, 1.973, 8.432], [9.552, 7.321, 9.683], [4.387, 3.972, 9.77], [7.318, 10.379, 5.376], [7.059, 1.062, 9.649], [4.228, 3.715, 11.378], [6.903, 10.274, 11.88], [7.854, 5.862, 6.091], [1.434, 7.113, 6.074], [0.84, 9.07, 11.676], [2.668, 8.272, 9.817], [1.994, 0.681, 5.808], [9.397, 4.352, 7.462], [1.624, 7.802, 10.987], [10.417, 9.957, 10.662], [1.479, 3.22, 11.934], [6.268, 7.65, 11.717], [4.415, 9.626, 11.631], [5.011, 2.874, 6.173], [5.503, 6.865, 5.873], [4.252, 7.87, 5.881], [0.522, 6.863, 10.235], [8.454, 6.757, 10.68], [1.06, 0.359, 9.985], [9.069, 6.907, 8.187], [4.816, 9.271, 5.165], [7.222, 5.069, 12.178], [4.032, 5.13, 12.134], [7.006, 3.647, 11.471], [2.5, 8.381, 8.229], [2.096, 2.129, 6.564], [8.59, 2.023, 6.366], [2.596, 5.655, 12.684], [5.71, 4.23, 5.592], [5.738, 3.947, 8.856], [7.557, 6.686, 12.029], [8.302, 7.113, 13.362], [7.775, 0.914, 11.13], [1.484, 4.833, 11.825], [1.685, 7.072, 7.693], [0.053, 6.23, 5.955], [9.991, 10.393, 6.082], [1.025, 9.971, 6.307], [5.569, 3.036, 11.928], [6.66, 10.376, 8.544], [6.28, 5.552, 6.379], [3.852, 8.416, 7.348], [5.303, 1.534, 5.291], [3.381, 3.003, 6.139], [5.571, 2.79, 7.718], [1.128, 8.597, 5.479], [1.052, 2.796, 13.429], [5.718, 0.02, 5.739], [2.946, 6.941, 5.388], [0.812, 10.342, 21.11], [7.99, 9.372, 19.613], [6.412, 9.148, 23.015], [8.425, 5.214, 20.989], [6.598, 7.332, 16.07], [6.41, 3.901, 23.017], [1.198, 2.67, 21.4], [8.163, 3.575, 24.827], [8.162, 8.827, 24.828], [4.66, 5.016, 23.31], [0.816, 9.548, 17.51], [3.048, 9.616, 19.593], [10.31, 1.554, 20.807], [9.911, 9.149, 23.012], [1.169, 1.133, 24.775], [8.161, 10.264, 23.302], [3.105, 2.904, 21.054], [4.433, 0.173, 18.852], [8.435, 4.153, 19.184], [9.914, 1.175, 22.821], [4.663, 1.133, 24.774], [2.908, 3.902, 23.017], [8.575, 2.528, 20.479], [1.409, 2.818, 16.844], [4.663, 10.263, 23.303], [5.228, 8.585, 18.504], [1.159, 3.573, 24.835], [9.946, 8.726, 15.611], [4.499, 9.018, 14.535], [6.412, 6.426, 22.825], [2.911, 7.679, 24.407], [9.634, 8.279, 19.724], [2.911, 2.426, 24.402], [5.601, 4.298, 17.975], [9.912, 2.429, 24.403], [3.037, 1.196, 17.804], [1.14, 9.249, 19.493], [1.157, 8.826, 24.829], [1.161, 5.014, 23.31], [10.101, 6.362, 20.599], [5.33, 10.454, 16.874], [2.914, 1.179, 22.815], [8.282, 0.072, 21.15], [1.071, 4.047, 15.129], [4.657, 3.573, 24.831], [2.903, 6.286, 20.668], [5.035, 8.345, 16.22], [9.914, 3.898, 23.016], [8.154, 1.136, 24.772], [6.344, 3.398, 19.624], [1.168, 6.386, 24.779], [1.16, 10.265, 23.302], [1.381, 7.623, 20.573], [2.916, 6.429, 22.823], [2.91, 9.154, 23.02], [9.911, 6.425, 22.825], [8.163, 6.385, 24.78], [8.734, 2.33, 17.765], [6.683, 1.756, 20.751], [6.41, 1.176, 22.816], [4.663, 8.823, 24.828], [6.412, 7.677, 24.407], [4.512, 1.515, 20.542], [6.408, 0.3, 19.468], [9.912, 7.681, 24.404], [4.126, 4.65, 21.115], [4.51, 7.61, 20.732], [6.409, 2.428, 24.4], [8.163, 5.015, 23.307], [4.662, 6.382, 24.784], [1.223, 5.224, 21.222], [7.395, 4.812, 17.575], [2.356, 5.303, 14.215], [5.597, 2.4, 17.087], [5.501, 7.484, 19.583], [5.424, 6.109, 18.964], [8.512, 10.298, 17.914], [9.913, 0.729, 16.147], [2.845, 5.948, 17.178], [1.509, 5.547, 16.629], [5.818, 1.243, 16.11], [1.496, 10.223, 15.149], [3.931, 4.861, 16.952], [9.984, 5.31, 18.941], [0.782, 1.495, 18.92], [7.427, 1.042, 16.004], [0.376, 9.818, 16.045], [1.923, 2.207, 18.12], [3.378, 7.266, 16.604], [8.664, 1.038, 17.019], [9.834, 4.701, 15.088], [5.213, 1.364, 14.769], [8.731, 6.661, 15.47], [2.701, 6.169, 18.702], [2.609, 3.215, 19.092], [2.427, 7.197, 12.242], [6.916, 7.778, 20.104], [3.446, 0.006, 13.401]]}, "structure_after_r2SCAN": {"cell_angstrom": [10.5, 10.5, 30.0], "elements": "O Si O Si O O O O O O Si O Si O O O O Si O Si O O O Si O O Si O O O O Si Si Si O O Si O Si O O O O O O O Si Si Si O Si O Si Si O Si O O O O Si O Si Si O O O O O O Si O O Hf O O O O O O O Hf O O Hf O O Hf Hf Hf Hf O O O O O Hf O O O O O Hf O Hf Hf Hf O Hf O Hf Hf O O O Hf O Hf Hf O O O O Hf O O O O O O Hf O O Hf O O Hf O O Hf Hf O O O O O P O O O P O P O O O O O P P O P O O Nd O O O O Nd", "tags": "10001100010110110101101110011001111100011100111000100111100001000000010011211212221112221112221121211221212112211211211221221222211222112112221111111111111111111111111111", "positions_angstrom": [[0.805, 2.783, 10.489], [8.499, 0.38, 6.388], [6.005, 5.307, 7.98], [9.253, 5.872, 6.923], [7.922, 2.373, 11.833], [6.985, 3.827, 9.862], [2.183, 1.842, 8.169], [8.112, 10.235, 7.831], [0.698, 2.908, 6.248], [6.159, 9.174, 9.522], [9.8, 2.844, 7.096], [9.574, 8.936, 9.722], [0.961, 1.76, 9.254], [5.594, 0.103, 7.362], [3.026, 2.651, 11.775], [9.303, 0.43, 11.314], [1.512, 9.627, 7.837], [5.851, 9.146, 11.154], [10.091, 1.973, 8.432], [9.508, 7.315, 9.684], [4.377, 3.966, 9.763], [7.318, 10.379, 5.376], [7.053, 1.05, 9.667], [4.208, 3.706, 11.36], [6.889, 10.229, 11.873], [7.854, 5.862, 6.091], [1.434, 7.113, 6.074], [0.822, 9.079, 11.683], [2.647, 8.265, 9.821], [1.994, 0.681, 5.808], [9.397, 4.352, 7.462], [1.593, 7.813, 10.978], [10.379, 9.956, 10.675], [1.452, 3.205, 11.891], [6.179, 7.626, 11.665], [4.384, 9.677, 11.516], [5.011, 2.874, 6.173], [5.503, 6.865, 5.873], [4.252, 7.87, 5.881], [0.474, 6.874, 10.26], [8.38, 6.699, 10.618], [1.021, 0.335, 9.97], [9.069, 6.907, 8.187], [4.816, 9.271, 5.165], [7.154, 5.064, 12.179], [4.011, 5.122, 12.112], [6.979, 3.628, 11.477], [2.5, 8.381, 8.229], [2.096, 2.129, 6.564], [8.59, 2.023, 6.366], [2.568, 5.646, 12.629], [5.71, 4.23, 5.592], [5.738, 3.947, 8.856], [7.476, 6.672, 11.952], [8.261, 7.16, 13.24], [7.756, 0.893, 11.147], [1.472, 4.815, 11.763], [1.685, 7.072, 7.693], [0.053, 6.23, 5.955], [9.991, 10.393, 6.082], [1.025, 9.971, 6.307], [5.535, 3.022, 11.927], [6.66, 10.376, 8.544], [6.28, 5.552, 6.379], [3.852, 8.416, 7.348], [5.303, 1.534, 5.291], [3.381, 3.003, 6.139], [5.571, 2.79, 7.718], [1.128, 8.597, 5.479], [0.972, 2.783, 13.366], [5.718, 0.02, 5.739], [2.946, 6.941, 5.388], [0.77, 10.318, 20.911], [7.993, 9.398, 19.374], [6.383, 9.149, 22.782], [8.416, 5.22, 20.746], [6.619, 7.37, 15.977], [6.381, 3.902, 22.783], [1.151, 2.664, 21.191], [8.134, 3.576, 24.594], [8.133, 8.828, 24.595], [4.631, 5.017, 23.077], [0.887, 9.544, 17.26], [3.028, 9.715, 19.45], [10.286, 1.532, 20.58], [9.882, 9.15, 22.779], [1.14, 1.134, 24.542], [8.132, 10.265, 23.069], [3.06, 2.904, 20.822], [4.43, 0.191, 18.622], [8.462, 4.159, 18.913], [9.885, 1.176, 22.588], [4.634, 1.134, 24.541], [2.879, 3.903, 22.784], [8.562, 2.514, 20.207], [1.318, 2.759, 16.658], [4.633, 10.264, 23.07], [5.102, 8.596, 18.284], [1.13, 3.574, 24.602], [9.974, 8.712, 15.409], [4.565, 9.08, 14.351], [6.382, 6.426, 22.592], [2.882, 7.68, 24.173], [9.623, 8.295, 19.491], [2.882, 2.427, 24.169], [5.639, 4.324, 17.714], [9.882, 2.43, 24.17], [3.05, 1.207, 17.548], [1.142, 9.274, 19.262], [1.128, 8.827, 24.596], [1.132, 5.015, 23.076], [10.085, 6.378, 20.359], [5.378, 10.461, 16.666], [2.885, 1.18, 22.582], [8.26, 0.07, 20.932], [0.965, 4.053, 15.014], [4.628, 3.574, 24.597], [2.882, 6.292, 20.428], [5.025, 8.348, 16.009], [9.885, 3.899, 22.783], [8.125, 1.137, 24.539], [6.351, 3.425, 19.366], [1.138, 6.387, 24.546], [1.131, 10.266, 23.068], [1.38, 7.634, 20.322], [2.887, 6.43, 22.589], [2.881, 9.155, 22.787], [9.882, 6.426, 22.592], [8.134, 6.386, 24.547], [8.804, 2.39, 17.463], [6.665, 1.781, 20.502], [6.38, 1.177, 22.583], [4.633, 8.824, 24.595], [6.383, 7.678, 24.174], [4.505, 1.557, 20.3], [6.396, 0.304, 19.252], [9.882, 7.682, 24.171], [4.095, 4.637, 20.885], [4.494, 7.6, 20.518], [6.38, 2.429, 24.167], [8.134, 5.016, 23.074], [4.632, 6.384, 24.551], [1.203, 5.229, 20.996], [7.43, 4.866, 17.341], [2.316, 5.262, 14.151], [5.658, 2.405, 16.873], [5.456, 7.501, 19.338], [5.432, 6.126, 18.725], [8.562, 10.389, 17.737], [9.951, 0.712, 15.895], [2.85, 5.92, 16.955], [1.48, 5.498, 16.527], [5.859, 1.246, 15.894], [1.531, 10.205, 14.894], [3.918, 4.812, 16.752], [10.006, 5.327, 18.72], [0.798, 1.388, 18.726], [7.467, 1.041, 15.765], [0.419, 9.804, 15.8], [1.894, 2.159, 17.9], [3.373, 7.212, 16.322], [8.717, 1.07, 16.763], [9.751, 4.755, 14.986], [5.223, 1.385, 14.57], [8.71, 6.738, 15.282], [2.76, 6.199, 18.481], [2.53, 3.186, 18.884], [2.388, 7.19, 12.228], [6.872, 7.838, 19.829], [3.47, 0.082, 13.26]]}, "notes_on_the_results": {"known_limit": "Where our DFT code holds a lanthanide's 4f shell in the core, it uses pslibrary's PAW files with an added f projector. That projector was set by agreement with VASP, so a repeat in VASP isn't wholly independent. "}, "run_times": ["melt and quench of 2 cells with the learned potential PET-MAD, 64 runs (170 atoms): 2,519 to 5,143 s each on 4 vCPUs (AMD EPYC, Intel Xeon).", "r²SCAN relaxation in our DFT code, 127 runs (170 atoms): 147 to 1,183 s each on 16 vCPUs (AMD EPYC, Intel Xeon).", "HSE06 single point in our DFT code, 4 runs (170 atoms): 701 to 963 s each on 16 vCPUs (Intel Xeon).", "r²SCAN relaxation in our DFT code (170 atoms): 905 s on 16 vCPUs (Intel Xeon)."]}